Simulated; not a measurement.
{"formula": "Hf3IrAl3Si2", "space_group": "P-62m", "property": "orbital make-up of the electronic states", "method": {"name": "r²SCAN, with Löwdin's projections of the states", "program": "our DFT code", "known_error": "In our tests on 61 crystals, our DFT code and VASP agreed within 0.05 eV on a centre and 1 point on a share nine times in ten, but another choice of orbitals often changes a share by 10 to 60% of itself, and typically moves a centre by 0.1 eV, or by 0.3 for an early metal's d and 0.7 for a metal's p."}, "notes": ["Our DFT code projects the states on free atoms' orbitals, made orthogonal by Löwdin's method, and our own script averages over energy, so counts and shares are approximate.", "A shell's centre is the mean energy of the middle 80% of its filled states, over all its element's atoms, and its marks are the means around their 10% and 90% points. Its count includes its share of the bonds, so a formally empty shell has one too.", "Energies are from the Fermi level, and states are counted down to −12 eV, or −17 for Hf 5d, Al 3p and Si 3p. A shell may have gaps between its marks, so its centre is a mean and needn't be a level. Weight in a distant band can pull a mark far out, and the centre too.", "Densities of states are of both spins, and are converged to about 5%, except beside narrow peaks and in dips. Those at the Fermi level are averaged over about 0.1 eV, so beside a steep edge they take in its tail.", "The rest of the states lies in shells that aren't named, such as most elements' outer s, or in no orbital, as between the atoms. Most metals' empty p shells aren't projected on, so their neighbours' counts and shares take in part of that weight.", "These states are calculated without spin–orbit coupling, which would split Hf 5d and Ir 5d."], "values": {"filled_shells": {"Hf 5d": {"electrons_per_atom": 3.2, "centre_eV": -2.91, "lower_mark_eV": -7.1, "upper_mark_eV": -0.3}, "Ir 5d": {"electrons_per_atom": 8.1, "centre_eV": -3.86, "lower_mark_eV": -5.6, "upper_mark_eV": -2.0}, "Al 3p": {"electrons_per_atom": 2.2, "centre_eV": -4.58, "lower_mark_eV": -9.3, "upper_mark_eV": -1.3}, "Si 3p": {"electrons_per_atom": 3.0, "centre_eV": -4.12, "lower_mark_eV": -7.2, "upper_mark_eV": -2.1}}, "states_at_the_fermi_level_per_eV_per_atom": 0.6, "mean_states_per_eV_per_atom_in_ranges_from_the_fermi_level": {"−1.5 to 0 eV": 0.34, "−0.3 to 0 eV": 0.61, "0 to 0.3 eV": 0.54, "0 to 1.5 eV": 0.49}, "shares_at_the_fermi_level_percent": {"Hf 5d": 64, "Al 3p": 11, "Ir 5d": 8, "Si 3p": 4, "the rest": 13}, "states_at_the_fermi_level_per_eV_per_atom_of_its_element": {"Hf 5d": 1.16, "Ir 5d": 0.44, "Al 3p": 0.2, "Si 3p": 0.11}}, "structure": {"cell": {"a": 6.565, "c": 3.971}, "sites": [["Hf", "3f", 0.4245, 0, 0], ["Ir", "1a", 0, 0, 0], ["Al", "3g", 0.759, 0, 0.5], ["Si", "2d", "1/3", "2/3", 0.5]], "relaxed_in": "r²SCAN", "starting_structure": "a calculated one from the Alexandria database"}, "ground_state": {"method": "r²SCAN", "program": "our DFT code", "energy_above_hull_meV_per_atom": 79, "magnetic_order": "none"}, "notes_on_the_results": {"notes": ["Within 1.5 eV of the Fermi level the density of states, per eV and atom and averaged over about 0.1 eV, is highest (0.68) at −0.10 eV. Within 1.5 eV of the Fermi level it is lowest (0.20) at −0.95 eV."]}, "run_times": {"this_property": ["Our DFT code, r²SCAN single point with density of states (9 atoms, 324 k-points, 2,448-point k-mesh for the density of states): 25 s on 16 vCPUs (AMD EPYC)."]}}